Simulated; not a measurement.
{"formula": "Ba2I3Br", "space_group": "C2/m", "property": "relaxed structure and formation energy", "method": {"name": "r²SCAN+rVV10", "program": "our DFT code", "known_error": "On compounds with a large volume per atom in our tests, it missed measured formation enthalpies by 0.06 eV per atom and volumes by 1.7% on average. Its competing phases and elements may have used any of our builds. Put on one zero, their energies agreed within 0.13 meV per atom in nine of ten, but about one magnetic run in fifty ended in another state."}, "notes": ["The values with spin–orbit coupling rest on a further run, with no atom moved. All the others leave it out. In our tests on six compounds, our DFT code and VASP differed by 0.01 eV per atom on average in the coupling's effect on the formation energy.", "The hull is built from a list of measured and predicted phases of these elements, in the same method. Most of those were relaxed by a learned potential and then loosely by DFT, which in a few left the potential's cell as it was.", "A label such as Ba1 counts that element's sites, in the structure's order.", "The formation energy is relative to bcc Ba, solid I₂ and solid Br₂.", "Our list of phases has no other structure of this formula, so none was compared.", "The gap of a halide in r²SCAN+rVV10 is typically 25 to 35% too narrow, by our tests.", "With spin–orbit coupling a gap in r²SCAN+rVV10 is usually too narrow, so it needn't be nearer the real one than the gap without."], "structure": {"cell": {"a": 19.094, "b": 5.235, "c": 12.209, "beta": 113.02}, "sites": [["Ba", "4i", 0.1109, 0, 0.4151], ["Ba", "4i", 0.3598, 0, 0.166], ["I", "4i", 0.162, 0, 0.0283], ["I", "4i", 0.2885, 0, 0.3958], ["I", "4i", 0.4466, 0, 0.7836], ["Br", "4i", 0.0722, 0, 0.6578]], "relaxed_in": "r²SCAN+rVV10", "before_relaxation": {"source": "a calculated one from the Alexandria database", "space_group": "C2/m", "cell": {"a": 19.566, "b": 5.333, "c": 13.085, "beta": 115.3}, "sites": [["Ba", "4i", 0.112, 0, 0.4272], ["Ba", "4i", 0.3566, 0, 0.1763], ["I", "4i", 0.1614, 0, 0.0074], ["I", "4i", 0.282, 0, 0.3899], ["I", "4i", 0.4491, 0, 0.7603], ["Br", "4i", 0.0746, 0, 0.6533]]}}, "values": {"formation_energy_eV_per_atom": -2.156, "energy_above_hull_meV_per_atom": 78, "cohesive_energy_eV_per_atom": 3.87, "band_gap_eV": 4.19, "gap_is_direct": false, "least_direct_gap_eV": 4.27, "density_g_per_cm3": 4.35, "volume_Å3_per_atom": 46.8, "magnetic_order": "none", "formation_energy_with_spin_orbit_eV_per_atom": -2.142, "band_gap_with_spin_orbit_eV": 3.96, "least_direct_gap_with_spin_orbit_eV": 4.04, "dimensions_of_bonding": 3, "is_polar": false, "nearest_neighbours_Å": {"Ba–Br": 3.25, "Ba–I": 3.44}, "neighbours": {"Ba1": "2 Br at 3.25 and 3.32 Å and 5 I (2 at 3.44, 1 at 3.49 and 2 at 3.52 Å)", "Ba2": "2 Br at 3.31 Å and 5 I at 3.45 to 3.56 Å", "I1": "3 Ba (2 at 3.45 and 1 at 3.48 Å)", "I2": "4 Ba (1 at 3.49, 2 at 3.52 and 1 at 3.56 Å)", "I3": "3 Ba (2 at 3.44 and 1 at 3.50 Å)", "Br": "4 Ba (1 at 3.25, 2 at 3.31 and 1 at 3.32 Å)"}, "lowest_mixture_of_other_formulas": [{"formula": "BaIBr", "space_group": "Pnma", "share_of_atoms": 0.5, "formation_energy_eV_per_atom": -2.372, "structure_is_from": "the Materials Project"}, {"formula": "BaI2", "space_group": "Pnma", "share_of_atoms": 0.5, "formation_energy_eV_per_atom": -2.096, "structure_is_from": "the Materials Project"}], "energy_above_that_mixture_meV_per_atom": 78}, "notes_on_the_results": {"notes": ["DFT reaches this structure both by itself and after a learned potential has taken the relaxation's first steps. No distortion of lower symmetry was looked for, except any that an order of spins or orbitals brings, so the crystal may be unstable against one.", "Through its 5 I and 2 Br, Ba1 shares edges with 9 Ba, and a corner with 1 Ba. Through its 5 I and 2 Br, Ba2 shares edges with 8 Ba, and a corner with 1 Ba.", "No moments survive from a start with parallel spins.", "The band gap is indirect, from the zone-boundary point k = (0, 0, 0.5) to the zone-boundary point k = (1, 0, 0). The least direct gap lies at Γ. Here k is in the reciprocal axes of the conventional cell."]}, "run_times": {"relaxation_and_ground_state": ["The learned potential PET-MAD, first guess at the structure, which DFT may not use (12 atoms): 20 s on 4 vCPUs (Intel Xeon).", "Our DFT code, r²SCAN+rVV10 single point, 3 runs (12 atoms): from 12 s (16 k-points) to 30 s (20 k-points, spin-polarised) on 4 vCPUs (Intel Xeon), summing to 62 s.", "Our DFT code, r²SCAN+rVV10 relaxation, 2 runs (12 atoms): 32 s (20 k-points, 7 steps) and 50 s (16 k-points, 6 steps) on 4 vCPUs (Intel Xeon).", "Our DFT code, r²SCAN+rVV10 relaxation (12 atoms, 16 k-points, 2 steps): 7 s on 16 vCPUs (AMD EPYC).", "Our DFT code, r²SCAN+rVV10 relaxation (12 atoms, 81 k-points, 2 steps): 3 s on one H100 GPU.", "Our DFT code, r²SCAN+rVV10 single point with band energies, 2 runs (12 atoms, 20 k-points): 22 s (bands at 28 k-points) and 51 s (bands at 63 k-points) on 4 vCPUs (Intel Xeon).", "Our DFT code, r²SCAN+rVV10+SOC single point with band energies, 2 runs (12 atoms, 16 k-points): 13 s (bands at 9 k-points) and 27 s (with a search for the band edges over many further k-points) on 16 vCPUs (AMD EPYC).", "Together these used 28 vCPU-minutes and 3 s of an H100."]}}